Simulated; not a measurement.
{"subject": "GaAs with Cl on 3.12% of the As sites (6.9×10²⁰ cm⁻³)", "series": ["Dopants on 3.12% of the As sites of GaAs (6.9×10²⁰ cm⁻³)", "Cl on As in GaAs"], "host": {"name": "GaAs", "space_group": "F-43m", "conventional_vectors_ang": {"a": [5.668, 0.0, 0.0], "b": [0.0, 5.668, 0.0], "c": [0.0, 0.0, 5.668]}, "about": "Its lattice was relaxed beforehand in our DFT code, with r²SCAN.", "conduction_edge_at": "Γ", "valence_edge_at": "Γ"}, "cell": {"about": "One neutral dopant in a periodic cell with the undoped lattice, so the dopants form an ordered array, all of them substitutional, with no pairs, clusters or compensating defects. It doesn't show whether so much can be dissolved, or how much of it would be active in a real sample. In particular, one neutral dopant can't form a negative DX centre by taking another's electron.", "formula": "Ga32As31Cl", "nearest_dopants_apart_ang": 11.3, "vectors_ang": [[11.336, 0.0, 0.0], [0.0, 11.336, 0.0], [0.0, 0.0, 11.336]]}, "structure": {"method": "r²SCAN in VASP 6.6.1 (our patched build), on a k-mesh of 3×3×3, through Γ, with our own optimiser. PBEsol first relaxed 6 starts with no symmetry in a cell of 64 atoms: the dopant on its site, with its neighbours moved out or in, with a bond broken in either of two ways, and shaken. r²SCAN then relaxed the lowest few there, each with the symmetry that it nearly had, and the best once more with no symmetry and a bond stretched. That search was repeated in a cell of 32 atoms, where free electrons cost more, and its best form, if new, was tried too. A form with less symmetry is taken only if it's lower by about 0.03 eV. In r²SCAN, a dopant whose valence differs from the replaced atom's began with a moment, and unless one is given lost it, or was lower without it. A hybrid's own relaxation, which wasn't run, might trap a carrier that this leaves free.", "known_error": "The search can miss a lower form for a dopant with two or more spare electrons. ", "site": "As site, beside 4 Ga", "point_group": "mm2", "keeps_the_site's_symmetry": false, "dopant's_move_ang": 0.98, "bonds_ang": ["Ga 2.414", "Ga 2.414", "Ga 2.971", "Ga 2.971"], "the_replaced_atom's_bonds_ang": ["Ga 2.454", "Ga 2.454", "Ga 2.454", "Ga 2.454"], "atoms_near_the_dopant_ang": ["Cl 0.000 0.000 0.000", "Ga 1.616 1.616 -0.777", "Ga -1.616 -1.616 -0.777", "Ga 0.947 -0.947 2.652", "Ga -0.947 0.947 2.652", "As -0.028 2.925 -1.950", "As 0.028 -2.925 -1.950", "As 2.925 -0.028 -1.950", "As -2.925 0.028 -1.950", "As 2.617 -2.617 1.121", "As -2.617 2.617 1.121", "Ga 1.410 -1.410 -3.319", "Ga -1.410 1.410 -3.319", "As 2.822 2.822 0.974", "As -2.822 -2.822 0.974"], "other_forms": [{"energy_over_it_eV": 0.35, "site": "As site, beside 4 Ga", "point_group": "3m", "keeps_the_site's_symmetry": false, "dopant's_move_ang": 1.01, "bonds_ang": ["Ga 2.550", "Ga 2.550", "Ga 2.550", "Ga 3.039"]}, {"energy_over_it_eV": 0.53, "site": "As site, beside 4 Ga", "point_group": "-43m", "keeps_the_site's_symmetry": true, "dopant's_move_ang": 0.0, "bonds_ang": ["Ga 2.649", "Ga 2.649", "Ga 2.649", "Ga 2.649"]}]}, "lattice_strain": {"method": "r²SCAN in VASP 6.6.1 (our patched build): the doped cell's stress, less the undoped cell's and corrected for the plane waves' cutoff and the forces left on its atoms, over the host's stiffness. This is the strain that would free the cell, to first order, averaged over the dopant's orientations. It includes the free carriers' own effect. The bands below are at the undoped lattice, and the gap's further change is the undoped host's under this strain, in r²SCAN.", "known_error": "Against measured lattices, for 17 dopants in Si, Ge, diamond, GaAs, GaSb and two oxides, the median error in the strain over the dopants' density was 0.25 Å³, or 9%, with every sign right, which passed our check. In those oxides, Nb's in SrTiO₃ was 1% too large, and Sn's in In₂O₃ 37% too small. It has no layered host.", "mean_linear_strain_percent": 0.061, "linear_strain_over_the_dopants'_density_ang3": 0.88, "gap's_further_change_eV": -0.015}, "bands": {"method": "Each method is a self-consistent run in VASP 6.6.1 (our patched build) on the structure above, with a Gaussian smearing of 0.08 eV and no spin–orbit coupling. Our own script unfolds its orbitals by projecting them on the host's Bloch states. A doped cell's band edge is where most of the weight of the host's edge state has gone, so the dopant's own states may lie in the gap beyond it. Where the dopant splits degenerate states, an edge or valley is the mean of those that fold onto one k-point of the cell. Changes are from the same cell with no dopant, and an edge's own shift is against the mean potential at the cores of the host's atoms beyond the dopant's neighbours. A share on an atom is that of the weight within all the atoms' spheres. Carriers count as free where over half of their orbital (or 35%, if that gives a whole number of them) lies on the host's few states nearest the edge, or nearly all on its nearest dozen, and the edge itself holds some. Two filled orbitals that share one such state evenly count as one. The plane waves reach 430 eV, with the PAW files As_GW, Cl_GW and Ga_d_GW. The array folds host states near the conduction edge onto each other, and the dopant's self-consistent potential mixes them. The scattering potential is the root-mean-square matrix element between those that first become nearly level, about 0.42 eV from the edge and 0.96 Å⁻¹ apart, times the cell's volume. Where a second band is nearly level at the same wavevector, the mean includes the element with it too, which may be zero by symmetry. In the Born approximation the rate of scattering between them goes as its square. It isn't a mobility, and says nothing of scattering between other states. It's left out where the dopant mixes them strongly with further levels.", "known_error": "Which of a dopant's carriers are bound, and its own levels, weren't checked against measurements, and one dopant in a cell can't be a mixture of charge states. Mo on 6.25% of In₂O₃'s In sites has no free electrons here in HSE06, though measured Mo-doped films have 2 to 5×10²⁰ cm⁻³. In our tests on F in ZnO and Al in Si, a cutoff of 620 eV with finer grids moved the meta-GGAs' change of gap, Fermi level and mass by at most 1%. For Al in 54 atoms of Si, a finer k-mesh moved HSE06's by 3%, 1% and under 1%. The array's shape matters. For 147 dopants in two shapes of cell, scaled to one concentration, r²SCAN's change of gap differed by a median of 0.012 eV (28% of it), and for one in ten by over 0.04 eV, or more than its own size. ", "HSE06, a screened hybrid": {"k_mesh": "2×2×2, shifted off Γ", "spin": "It was run without spin.", "outcome": "It gives no free carriers.", "undoped_gap_eV": 1.304, "gap_change_eV": 0.116, "conduction_edge": {"shift_eV": 0.058, "weight_kept_percent": 79, "on_the_dopant_percent": 0.1}, "valence_edge": {"shift_eV": -0.058, "weight_kept_percent": 88, "on_the_dopant_percent": 0.9, "split_between": [{"shift_eV": -0.116, "weight_percent": 59}, {"shift_eV": 0.058, "weight_percent": 29}]}, "gap_between_the_cell's_filled_and_empty_bands_at_the_k_points_run_eV": 1.305, "next_valleys": [{"band": "conduction", "at": "L", "from_the_edge_when_undoped_eV": 0.411, "change_eV": -0.101}], "notes": ["The cell's own gap is narrower than that between these edges, since other states lie between them."]}, "r²SCAN, a meta-GGA": {"k_mesh": "3×3×3, through Γ", "spin": "It was run without spin.", "outcome": "It gives no free carriers.", "gap_change_eV": 0.133, "conduction_edge": {"shift_eV": 0.07, "weight_kept_percent": 77, "on_the_dopant_percent": 0.1, "split_between": [{"shift_eV": -1.566, "weight_percent": 7}, {"shift_eV": 0.07, "weight_percent": 77}]}, "valence_edge": {"shift_eV": -0.063, "weight_kept_percent": 88, "on_the_dopant_percent": 0.9, "split_between": [{"shift_eV": -0.117, "weight_percent": 58}, {"shift_eV": 0.043, "weight_percent": 29}]}, "gap_between_the_cell's_filled_and_empty_bands_at_the_k_points_run_eV": 0.954, "next_valleys": [{"band": "conduction", "at": "L", "from_the_edge_when_undoped_eV": 0.409, "change_eV": -0.105}], "conduction_band_at_the_level_that_one_electron_for_each_dopant_would_reach": {"slope_over_the_undoped_band's": 0.81, "at_each_pair_of_k_points": [0.83, 0.78, 0.81], "with_only_the_seven_nearest_put_down_to_the_array": 0.78, "with_the_array's_own_slowing": 0.69, "weight_kept_percent": 64, "on_the_dopant_percent": 1.7, "mostly_in_its_shell": "p", "on_the_replaced_atom_when_undoped_percent": 1.3}, "scattering_potential_for_electrons_eV_ang3": 43.0, "notes": ["The cell's own gap is narrower than that between these edges, since other states lie between them."]}, "TASK, a meta-GGA made for band gaps": {"k_mesh": "3×3×3, through Γ", "spin": "It was run without spin.", "outcome": "It gives no free carriers.", "gap_change_eV": 0.088, "conduction_edge": {"shift_eV": 0.036, "weight_kept_percent": 77, "on_the_dopant_percent": 0.1}, "valence_edge": {"shift_eV": -0.053, "weight_kept_percent": 88, "on_the_dopant_percent": 0.9, "split_between": [{"shift_eV": -0.117, "weight_percent": 59}, {"shift_eV": 0.078, "weight_percent": 29}]}, "gap_between_the_cell's_filled_and_empty_bands_at_the_k_points_run_eV": 1.509, "next_valleys": [{"band": "conduction", "at": "L", "from_the_edge_when_undoped_eV": 0.337, "change_eV": -0.091}], "conduction_band_at_the_level_that_one_electron_for_each_dopant_would_reach": {"slope_over_the_undoped_band's": 0.86, "at_each_pair_of_k_points": [1.21, 0.85, 0.82, 0.84], "with_only_the_seven_nearest_put_down_to_the_array": 0.83, "with_the_array's_own_slowing": 0.76, "weight_kept_percent": 66, "on_the_dopant_percent": 1.2, "mostly_in_its_shell": "d", "on_the_replaced_atom_when_undoped_percent": 1.2}, "notes": ["The cell's own gap is narrower than that between these edges, since other states lie between them."]}, "LAK, a meta-GGA made for gaps and bonding": {"k_mesh": "3×3×3, through Γ", "spin": "It was run without spin.", "outcome": "It gives no free carriers.", "gap_change_eV": 0.075, "conduction_edge": {"shift_eV": 0.025, "weight_kept_percent": 75, "on_the_dopant_percent": 0.1, "split_between": [{"shift_eV": 0.025, "weight_percent": 75}, {"shift_eV": 0.164, "weight_percent": 7}]}, "valence_edge": {"shift_eV": -0.05, "weight_kept_percent": 87, "on_the_dopant_percent": 1.0, "split_between": [{"shift_eV": -0.111, "weight_percent": 59}, {"shift_eV": 0.074, "weight_percent": 29}]}, "gap_between_the_cell's_filled_and_empty_bands_at_the_k_points_run_eV": 1.365, "next_valleys": [{"band": "conduction", "at": "L", "from_the_edge_when_undoped_eV": 0.269, "change_eV": -0.075}], "notes": ["The cell's own gap is narrower than that between these edges, since other states lie between them."]}, "agreement": "The methods agree on the number of free carriers. At the undoped lattice the gap widens in HSE06, r²SCAN, TASK and LAK."}, "run_times": ["PBEsol relaxation of a doped cell in VASP, 12 runs (32 to 64 atoms): 69 to 525 s each on 8 vCPUs (AMD EPYC, Intel Xeon).", "r²SCAN relaxation of a doped cell in VASP, 6 runs (32 to 64 atoms): 767 to 3,613 s each on 32 vCPUs (AMD EPYC, Intel Xeon).", "r²SCAN relaxation of a doped cell in VASP, 7 runs (32 atoms): 545 to 2,659 s each on 16 vCPUs (AMD EPYC, Intel Xeon).", "r²SCAN bands of the doped cell in VASP (64 atoms): 715 s on 32 vCPUs (Intel Xeon).", "r²SCAN bands of the undoped cell in VASP (64 atoms): 601 s on 32 vCPUs (AMD EPYC).", "TASK bands of the doped cell in VASP (64 atoms): 1,365 s on 32 vCPUs (AMD EPYC).", "TASK bands of the undoped cell in VASP (64 atoms): 618 s on 32 vCPUs (Intel Xeon).", "LAK bands of the doped cell in VASP (64 atoms): 725 s on 32 vCPUs (AMD EPYC).", "LAK bands of the undoped cell in VASP (64 atoms): 579 s on 32 vCPUs (Intel Xeon).", "HSE06 bands of the doped cell in VASP (64 atoms): 9,479 s on 32 vCPUs (AMD EPYC).", "HSE06 bands of the undoped cell in VASP (64 atoms): 5,250 s on 32 vCPUs (Intel Xeon).", "r²SCAN stress of the doped cell in VASP (64 atoms): 1,082 s on 32 vCPUs (AMD EPYC).", "r²SCAN stress of the undoped cell in VASP (64 atoms): 795 s on 32 vCPUs (AMD EPYC)."]}